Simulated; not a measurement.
{"formula": "BaNi9P5", "space_group": "P6_3/mmc", "property": "surface energy and work function", "of": {"face": "(1 0 -1 1)", "terminations": ["2 Ni, with 2 P at 0.20 Å beneath it as cut", "Ni, with P at 0.46 Å beneath it as cut"]}, "method": {"name": "r²SCAN on a slab", "program": "dft", "known_error": "In our r²SCAN tests, work functions were 0.2 eV too low on average and up to 0.7 (37 faces of 16 crystals), and five elements' mean surface energies within 21% of measurement; compounds' are untested."}, "notes": ["The slab has no spin, so any moment that Ni would take up at the face is left out.", "The surface stress is rough: in our test on one face of a metal, it went from 0.8 to 1.9 N/m with the mesh and the thickness.", "The cut parts a slightly buckled plane of atoms, and a face that ends in the whole plane can have very different values.", "The cut breaks 16.5 Ni–Ni (2.46 to 2.54 Å), 16.5 Ni–P (2.14 to 2.51 Å) and 3.8 Ba–P (3.34 Å) bonds per nm², for the two new faces together.", "The slab's two sides differ, so its energy and stress are their means, and any pair of numbers is in the order of the terminations.", "The slab is bare and stoichiometric. A learned potential (PET-OMat) chose its cut and starting positions, from which r²SCAN relaxed it, with its middle held. A reconstruction may have been missed, and no other thickness was tried."], "structure": {"cell": {"a": 6.469, "c": 10.806}, "sites": [["Ba", "2a", 0, 0, 0], ["Ni", "6h", 0.2033, 0.4066, 0.25], ["Ni", "12k", 0.4643, 0.9286, 0.6077], ["P", "4f", "1/3", "2/3", 0.0609], ["P", "6h", 0.8245, 0.649, 0.25]], "relaxed_in": "r²SCAN", "starting_structure": "a calculated one from the Materials Project", "slab": {"atoms": 90, "thickness_A": 14.9, "surface_cell": {"a": 6.47, "b": 12.59, "gamma": 75.1}}}, "values": {"mean_surface_energy_J_per_m2": 1.44, "work_function_eV": [4.17, 4.2], "mean_tensile_surface_stress_averaged_over_directions_N_per_m": 1.0, "outer_atoms_move_out_from_slab_middle_A": [{"Ni": -0.24}, {"Ni": -0.23}]}, "ground_state": {"method": "r²SCAN", "program": "dft", "energy_above_hull_meV_per_atom": 0, "magnetic_order": "none"}, "notes_on_the_results": {"notes": ["Another cut of this face gives 1.51 J/m², as the mean of its two sides."]}, "run_times": {"this_property": ["The learned potential PET-OMat, first guess at the structure, which DFT may not use (30 atoms): 8 s on 4 vCPUs (AMD EPYC).", "The learned potential PET-OMat, screening and relaxations of candidate slabs, 4 runs: from 65 s (at most 112 atoms, 1 face) to 3.6 min (at most 152 atoms, 8 faces) on 16 vCPUs (Intel Xeon), summing to 7.8 min.", "r²SCAN relaxation in a fixed cell, 7 runs (cell with vacuum): from 32 s (30 atoms, 36 k-points, 4 steps) to 6.9 min (90 atoms, 18 k-points, 5 steps) on 16 vCPUs (Intel Xeon), summing to 22 min.", "r²SCAN single point, 11 runs: from 33 s (30 atoms, 486 k-points) to 14 min (90 atoms, 45 k-points, cell with vacuum) on 16 vCPUs (Intel Xeon), summing to 43 min.", "Together these used 20 vCPU-hours.", "These runs were for 7 cuts of its faces together."]}}